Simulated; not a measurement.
{"material": "amorphous SiO₂/largely crystalline HfO₂ with an oxide layer of 75% Ti and 25% Ga", "family": "dipole layers between amorphous silica and largely crystalline hafnia", "design": {"dopant": "Ga", "codopant": "Ti", "share": 75}, "added_cations_1e14_per_cm2": {"Ga": 1.81, "Ti": 5.44}, "method": "Learned potentials made this structure. NEP89 quenched the two films, and PET-MAD relaxed them, and then, with every mass set to 25 u, melted the middle of the stack at 5000 K, held it at 3200 K for 4.5 ps, cooled it to 1400 K in 9 ps and then to 100 K, and relaxed it. r²SCAN at 500 eV (PAW, Γ point, dipole correction) then relaxed it for up to 12 steps, towards 0.12 eV/Å. Atoms tagged 0 stayed where the potentials put them, and those tagged 2 moved as one body. The undoped stacks' and crystalline oxides' values were calculated beforehand in the DFT code, with the same PAW files. A threshold shift is the vacuum step of a blank, which is the same stack with a layer of HfO₂, less this stack's.", "check_against_measurements": "This method missed its check: for six elements, differences between mean shifts were 0.32 V off, where 0.25 was allowed and predicting no change gives 0.44. That supports a large change's direction, and not its size. The other quantities are unchecked. No measured shift was compared for Ga. Measured with Ti alone, in other stacks: about +0.25 V for 1 nm of its oxide (Maeng et al., Applied Physics Letters 96, 082905, 2010).", "limits": "There is no silicon channel, gate metal or fixed charge, and the layer was put at the interface by hand. The potentials have no explicit long-range electrostatics. PET-MAD's energies favour large dipoles more than r²SCAN's do, so it probably exaggerates differences between layers. The slab's free faces can set its gap. The melt's height is fixed by an assumed volume for each oxide, which the added thickness mostly repeats.", "note": "This is one small glass. Its step scatters from glass to glass by 0.6 to 1.2 V, depending on the layer, so only the mean of many is a prediction. A state's shares are as the DFT code divides it among the atoms, and another division would give other shares.", "zero_of_the_shifts": "The blank only adds HfO₂ to HfO₂, which should shift nothing, yet its vacuum step lies 0.26 ± 0.05 V from that of the stack with no layer, for an unknown cause. So the zero of these shifts is unsure by about that much, and those from the blank were mostly more negative than the measured ones.", "threshold_shift_of_all_cells_V": {"mean": 0.003, "standard_error": 0.065, "cells": 126, "mean_from_the_stack_with_no_layer": 0.259}, "r2SCAN": {"vacuum_step_hafnia_less_silica_eV": -2.596, "slab_gap_eV": 2.42, "highest_filled_state_shares": {"O": 0.95, "Si": 0.04, "Hf": 0.0, "Ti": 0.0, "Ga": 0.0}, "lowest_empty_state_shares": {"O": 0.21, "Si": 0.0, "Hf": 0.03, "Ti": 0.76, "Ga": 0.0}, "threshold_shift_V": 1.589, "largest_force_left_eV_per_angstrom": 0.117, "dopants": {"Ga": {"effective_coordination_number": 4.46, "oxygen_bond_angstrom": 1.913, "share_of_its_oxygens_on_Si": 0.25, "share_of_its_oxygens_on_Hf": 0.5}, "Ti": {"effective_coordination_number": 4.61, "oxygen_bond_angstrom": 1.905, "share_of_its_oxygens_on_Si": 0.17, "share_of_its_oxygens_on_Hf": 0.65}}, "Si_O_Si_bridges": 46, "oxygens_on_one_Si": 5, "O_O_bonds": 0}, "structure_from_the_learned_potentials": {"cell_angstrom": [10.5, 10.5, 29.0], "elements": "O Si O Si O O O O O O Si O Si O O O O Si O Si O O O Si O O Si O O O O Si Si Si O O Si O Si O O O O O O O Si Si Si O Si O Si Si O Si O O O O Si O Si Si O O O O O O Si O O Hf O O Hf Hf Hf Hf O Hf O O Hf O Hf Hf Hf Hf O Hf O O O Hf O O Hf Hf O O O O O O O O O O O Hf Hf O O O O O Hf O Hf Hf O Hf Hf O O O Hf O O O O O O O Hf O O O O O O O O Ti Ga Ti O Ti Ti O O O Ti O O O Ga O O O O O Ti O O", "tags": "01110011101001001010010001100110000011100011000111010000011110111111101121121222211212222111122112211222212212121121222121121112222112111112121111111111111111111111111", "positions_angstrom": [[3.092, 1.121, 7.668], [7.907, 9.411, 13.167], [5.31, 5.682, 9.899], [5.793, 9.157, 10.906], [2.183, 6.984, 5.876], [3.866, 6.94, 7.917], [1.82, 2.374, 9.452], [0.378, 8.329, 13.037], [2.944, 1.086, 12.086], [9.058, 6.115, 8.586], [3.09, 10.322, 11.06], [5.565, 9.463, 7.509], [1.804, 0.98, 8.633], [0.395, 5.767, 10.617], [3.583, 2.873, 5.854], [0.832, 9.074, 6.515], [8.473, 1.432, 10.363], [8.568, 6.41, 7.075], [2.114, 10.34, 9.752], [7.041, 9.083, 8.071], [3.903, 4.361, 8.151], [10.43, 8.042, 10.31], [1.005, 6.893, 8.188], [4.42, 4.039, 6.636], [9.868, 6.897, 6.186], [4.991, 7.798, 11.247], [7.71, 3.535, 12.537], [9.535, 0.22, 5.507], [8.294, 2.97, 8.136], [0.356, 1.512, 11.453], [4.633, 10.23, 10.548], [8.001, 0.454, 6.04], [0.483, 0.132, 6.242], [3.167, 1.306, 6.063], [6.786, 10.088, 5.302], [8.024, 4.979, 6.453], [2.341, 5.372, 11.483], [6.492, 6.005, 12.298], [7.923, 6.368, 12.948], [7.524, 7.674, 7.317], [7.779, 2.079, 5.861], [0.487, 0.898, 7.688], [6.866, 8.967, 9.675], [9.134, 6.643, 11.985], [7.997, 10.326, 7.569], [5.934, 3.531, 6.843], [3.774, 6.914, 6.273], [8.569, 2.958, 9.76], [0.896, 2.854, 10.674], [2.752, 9.037, 12.01], [7.532, 3.424, 6.785], [3.89, 5.432, 12.112], [3.947, 5.738, 9.024], [5.308, 9.598, 5.912], [4.627, 8.132, 5.561], [0.841, 7.464, 6.664], [4.285, 0.281, 5.495], [8.87, 2.348, 12.846], [6.575, 9.604, 12.245], [9.069, 10.108, 12.196], [9.308, 1.127, 11.74], [4.343, 5.45, 5.809], [10.423, 6.673, 9.366], [5.155, 6.203, 11.441], [7.683, 3.781, 10.905], [1.615, 6.53, 12.427], [1.763, 3.845, 11.635], [2.696, 5.85, 9.976], [10.081, 3.471, 9.958], [1.712, 0.873, 5.43], [0.144, 7.184, 11.745], [5.52, 0.891, 15.671], [3.575, 3.123, 21.692], [5.899, 8.124, 17.65], [2.393, 1.286, 19.945], [8.776, 8.37, 23.646], [1.271, 8.298, 18.092], [10.072, 3.118, 23.274], [2.161, 8.371, 22.173], [4.824, 3.119, 23.276], [6.296, 10.119, 21.884], [9.798, 2.637, 15.191], [10.493, 9.811, 18.464], [8.825, 6.618, 21.688], [8.83, 10.326, 19.44], [8.775, 1.372, 23.646], [10.072, 6.618, 23.274], [10.074, 10.118, 23.275], [7.409, 1.369, 22.17], [0.911, 4.939, 17.688], [4.764, 6.363, 17.387], [3.456, 3.122, 19.605], [2.339, 6.503, 18.1], [8.824, 10.118, 21.689], [3.526, 8.372, 23.649], [6.008, 4.71, 17.857], [2.924, 10.173, 14.578], [3.526, 4.876, 23.65], [2.16, 4.872, 22.174], [3.705, 6.5, 19.583], [2.343, 8.378, 19.968], [0.717, 4.869, 23.696], [3.526, 1.372, 23.649], [8.776, 4.87, 23.647], [1.047, 6.621, 21.885], [10.288, 6.936, 18.284], [8.826, 3.119, 21.688], [5.969, 8.368, 23.694], [7.687, 0.459, 17.899], [6.298, 3.118, 21.885], [2.548, 10.037, 17.912], [4.824, 10.118, 23.275], [1.164, 1.186, 18.045], [3.352, 7.129, 14.345], [5.968, 1.369, 23.697], [5.17, 10.365, 18.03], [1.047, 3.119, 21.887], [1.047, 10.121, 21.886], [7.41, 4.869, 22.171], [7.521, 1.38, 20.099], [2.159, 1.37, 22.174], [8.69, 6.506, 19.434], [7.226, 6.395, 18.037], [7.409, 8.37, 22.171], [3.807, 10.077, 19.587], [2.411, 4.871, 20.107], [7.646, 4.871, 20.119], [3.575, 10.12, 21.69], [4.823, 6.618, 23.274], [6.296, 6.618, 21.884], [3.576, 6.622, 21.69], [4.269, 8.585, 16.432], [8.019, 8.43, 19.842], [0.718, 8.369, 23.698], [7.231, 3.102, 18.216], [4.88, 4.823, 19.536], [8.746, 3.138, 19.6], [4.923, 1.398, 19.976], [10.066, 1.612, 19.39], [0.718, 1.368, 23.698], [9.979, 4.604, 19.086], [5.968, 4.868, 23.696], [4.885, 8.233, 19.514], [10.415, 1.442, 16.578], [0.939, 2.052, 14.119], [3.217, 6.903, 16.073], [7.363, 0.154, 16.031], [6.131, 1.483, 18.604], [10.348, 4.273, 16.184], [2.567, 1.453, 13.827], [3.917, 10.456, 16.183], [5.469, 4.004, 15.954], [7.856, 2.201, 15.592], [8.259, 4.807, 13.49], [2.116, 8.316, 13.502], [2.845, 1.517, 16.498], [4.649, 2.858, 17.938], [8.041, 10.394, 14.401], [6.175, 2.584, 14.877], [2.7, 4.868, 16.204], [7.834, 7.831, 13.69], [3.769, 2.727, 14.436], [6.325, 2.994, 13.131], [1.869, 3.193, 18.191], [3.641, 3.304, 16.168], [1.661, 7.914, 16.141], [7.17, 8.874, 16.492]]}, "structure_after_r2SCAN": {"cell_angstrom": [10.5, 10.5, 29.0], "elements": "O Si O Si O O O O O O Si O Si O O O O Si O Si O O O Si O O Si O O O O Si Si Si O O Si O Si O O O O O O O Si Si Si O Si O Si Si O Si O O O O Si O Si Si O O O O O O Si O O Hf O O Hf Hf Hf Hf O Hf O O Hf O Hf Hf Hf Hf O Hf O O O Hf O O Hf Hf O O O O O O O O O O O Hf Hf O O O O O Hf O Hf Hf O Hf Hf O O O Hf O O O O O O O Hf O O O O O O O O Ti Ga Ti O Ti Ti O O O Ti O O O Ga O O O O O Ti O O", "tags": "01110011101001001010010001100110000011100011000111010000011110111111101121121222211212222111122112211222212212121121222121121112222112111112121111111111111111111111111", "positions_angstrom": [[3.092, 1.121, 7.668], [7.854, 9.33, 13.181], [5.301, 5.69, 9.904], [5.757, 9.136, 10.922], [2.183, 6.984, 5.876], [3.866, 6.94, 7.917], [1.738, 2.344, 9.496], [0.155, 8.229, 12.953], [2.776, 1.074, 12.002], [9.058, 6.115, 8.586], [3.013, 10.277, 11.043], [5.565, 9.463, 7.509], [1.804, 0.98, 8.633], [0.421, 5.714, 10.537], [3.583, 2.873, 5.854], [0.832, 9.074, 6.515], [8.449, 1.353, 10.289], [8.568, 6.41, 7.075], [2.075, 10.297, 9.708], [7.041, 9.083, 8.071], [3.903, 4.361, 8.151], [10.18, 7.924, 10.37], [1.005, 6.893, 8.188], [4.42, 4.039, 6.636], [9.868, 6.897, 6.186], [4.983, 7.773, 11.318], [7.365, 3.42, 12.438], [9.535, 0.22, 5.507], [8.294, 2.97, 8.136], [0.241, 1.535, 11.571], [4.574, 10.194, 10.596], [8.001, 0.454, 6.04], [0.483, 0.132, 6.242], [3.167, 1.306, 6.063], [6.786, 10.088, 5.302], [8.024, 4.979, 6.453], [2.302, 5.351, 11.478], [6.477, 5.881, 12.242], [7.876, 6.178, 12.977], [7.524, 7.674, 7.317], [7.779, 2.079, 5.861], [0.487, 0.898, 7.688], [6.824, 8.962, 9.683], [9.24, 6.157, 12.193], [7.997, 10.326, 7.569], [5.934, 3.531, 6.843], [3.774, 6.914, 6.273], [8.498, 2.905, 9.745], [0.815, 2.837, 10.708], [2.608, 9.004, 11.966], [7.532, 3.424, 6.785], [3.848, 5.415, 12.13], [3.947, 5.738, 9.024], [5.308, 9.598, 5.912], [4.627, 8.132, 5.561], [0.841, 7.464, 6.664], [4.285, 0.281, 5.495], [8.503, 2.206, 12.779], [6.528, 9.596, 12.268], [9.006, 10.07, 12.23], [9.177, 1.068, 11.716], [4.343, 5.45, 5.809], [10.403, 6.653, 9.34], [5.111, 6.173, 11.448], [7.511, 3.678, 10.829], [1.538, 6.486, 12.405], [1.713, 3.815, 11.658], [2.706, 5.834, 9.987], [9.981, 3.45, 10.043], [1.712, 0.873, 5.43], [0.048, 7.01, 11.74], [4.884, 0.935, 15.481], [2.68, 3.17, 21.427], [5.223, 8.218, 17.507], [1.557, 1.321, 19.732], [7.881, 8.416, 23.382], [0.497, 8.36, 17.756], [9.178, 3.165, 23.01], [1.266, 8.417, 21.909], [3.93, 3.165, 23.011], [5.401, 10.165, 21.619], [9.17, 2.754, 14.949], [9.691, 9.835, 18.232], [7.93, 6.664, 21.424], [8.027, 10.361, 19.186], [7.88, 1.418, 23.381], [9.178, 6.664, 23.009], [9.179, 10.164, 23.01], [6.515, 1.415, 21.906], [0.173, 4.991, 17.566], [4.045, 6.433, 17.339], [2.634, 3.174, 19.359], [1.567, 6.585, 17.859], [7.93, 10.164, 21.424], [2.632, 8.418, 23.385], [5.297, 4.772, 17.763], [2.331, 10.242, 14.395], [2.631, 4.922, 23.386], [1.265, 4.918, 21.91], [2.915, 6.571, 19.338], [1.488, 8.436, 19.701], [-0.178, 4.915, 23.432], [2.631, 1.418, 23.384], [7.881, 4.917, 23.382], [0.153, 6.667, 21.621], [9.526, 6.99, 18.041], [7.931, 3.166, 21.423], [5.074, 8.414, 23.43], [6.902, 0.447, 17.668], [5.403, 3.165, 21.621], [1.744, 10.108, 17.664], [3.929, 10.164, 23.011], [0.351, 1.224, 17.835], [3.049, 7.147, 14.305], [5.074, 1.415, 23.432], [4.4, 10.422, 17.85], [0.152, 3.166, 21.622], [0.152, 10.167, 21.622], [6.516, 4.915, 21.906], [6.684, 1.419, 19.849], [1.265, 1.417, 21.91], [7.92, 6.543, 19.166], [6.527, 6.455, 17.742], [6.515, 8.416, 21.907], [2.969, 10.119, 19.349], [1.536, 4.938, 19.826], [6.749, 4.917, 19.802], [2.68, 10.166, 21.426], [3.929, 6.664, 23.01], [5.401, 6.665, 21.619], [2.681, 6.668, 21.426], [3.512, 8.642, 16.396], [7.141, 8.467, 19.527], [-0.177, 8.416, 23.434], [6.481, 3.1, 17.95], [4.042, 4.856, 19.377], [7.942, 3.174, 19.347], [4.09, 1.462, 19.737], [9.236, 1.646, 19.158], [-0.177, 1.415, 23.434], [9.152, 4.68, 18.908], [5.074, 4.914, 23.432], [4.064, 8.315, 19.349], [9.689, 1.505, 16.348], [0.49, 2.28, 14.106], [2.595, 6.908, 15.958], [6.759, 0.227, 15.746], [5.333, 1.524, 18.368], [9.653, 4.353, 16.053], [2.044, 1.548, 13.612], [3.281, 10.515, 16.017], [4.861, 4.075, 15.806], [7.2, 2.164, 15.316], [7.979, 4.551, 13.569], [1.854, 8.369, 13.46], [2.244, 1.593, 16.297], [3.908, 2.95, 17.744], [7.959, 10.212, 14.499], [5.505, 2.668, 14.648], [2.068, 4.873, 16.083], [7.821, 7.706, 13.567], [3.324, 2.749, 14.215], [5.906, 2.984, 12.907], [1.037, 3.195, 18.019], [3.028, 3.347, 15.95], [1.039, 7.937, 15.829], [6.246, 8.966, 16.143]]}, "run_times": ["melt and quench of 2 cells with the learned potential PET-MAD, 64 runs (167 atoms): 2,525 to 5,817 s each on 4 vCPUs (AMD EPYC, Intel Xeon).", "r²SCAN relaxation, 128 runs (167 atoms): 104 to 1,191 s each on 16 vCPUs (AMD EPYC, Intel Xeon).", "HSE06 single point, 4 runs (167 atoms): 773 to 1,158 s each on 16 vCPUs (Intel Xeon)."]}